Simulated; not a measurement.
{"title": "SiBr₂ leaving (*Si)SiBr₃, on Si(100)-(2×1), with one H on each dimer atom (after 2 HBr)", "sort": "elimination of a divalent product", "process": "chemical etching, by neutral molecules or atoms in a vacuum, with no ions, light or solvent", "equation": "(*Si)SiBr₃ → *SiBr + SiBr₂(g)", "notation": "A star marks an atom that is bound to the rest of the solid, a dot a dangling bond, and (g) one molecule or atom in the gas.", "surface": "Si(100)-(2×1), with one H on each dimer atom. On the reacting Si atom, Br took the place of H. The surface had already been through (*Si)₂(*SiH)SiBr + HBr(g) → (*Si)₂SiBr₂ + *SiH₂. Then came (*Si)₂SiBr₂ + HBr(g) → (*Si)SiBr₃ + *SiH. Each earlier step gave the lowest such product that a search found, whatever its barrier.", "series": [{"series": "A surface atom hands back one end group and leaves with two (the atom's end groups: Br₃; the atom's bonds to the solid: 1; the earlier steps: 2 × HBr; the group that moves: Br)", "what_changes": "the surface and its site", "here": "Si(100)-(2×1), with one H on each dimer atom; site 1; (*Si)SiBr₃"}, {"series": "A surface atom hands back one end group and leaves with two (the surface: Si(100)-(2×1), with one H on each dimer atom; the site: 1; the atom's end groups: X₃; the atom's bonds to the solid: 1; the earlier steps: 2 × HX; the group that moves: X)", "what_changes": "the halogen X", "here": "Br"}], "method": {"slab": "The slab was cut from the bulk crystal, with 7 atomic layers and an H-capped back. The lowest 2 layers and their H are held. For this record DFT relaxed all but the 32 held atoms of the slab's 84 (Si₅₆H₂₅Br₃), in a periodic cell of 10.87 by 10.87 Å at 90° (1.18 nm²) that is 25 Å high. The cell's sides and the held atoms' places were set beforehand, with our DFT code, another plane-wave PAW code.", "dft": "Plane-wave PAW DFT in VASP 6.6.1, with a cutoff of 500 eV, a 2×2 mesh of k-points shifted from Γ by 0.5 and 0.5 of a step, Gaussian smearing of 0.01 eV and a dipole correction. Each gas is one molecule in a box, at the same cutoff. The PAW datasets are VASP's Br_GW, H_GW and Si, whose projectors are applied in real space on slabs. Structures were converged on r²SCAN+rVV10's own forces, to 0.03 eV/Å unless a doubt says otherwise, by our optimiser, in which a learned potential only chooses the next point. Each energy is then a single point from a fresh start, with its total moment held at a whole number. Where a closed shell on a slab had orbitals that polarise easily, or a narrow gap, a start with opposed moments was tried too, and a triplet if that won, if the gap was narrow or, in r²SCAN+rVV10, if one atom had filled and empty levels close together. A molecule with a small gap was tried at other total moments. Other methods began from r²SCAN+rVV10's moments, and on a slab kept an open shell's total. The lowest state is given, and that search can miss a lower one. The values in HSE06-D3(BJ), rev-vdW-DF2 and RPBE are such single points on r²SCAN+rVV10's structures, and not those methods' own minima or saddles. RPBE has no dispersion term, so can put a state that dispersion binds, as it does a large adsorbed molecule, far too high. Short launches in RPBE start each run, seed its spins, and print the charges of r²SCAN+rVV10's orbitals, which they then hold still. Their energies and forces, of which VASP can warn, aren't used. HSE06's exact exchange is on VASP's coarser grid (PRECFOCK = Fast), which by an estimate puts about 1% of such cases off by 0.02 to 0.05 eV, or over 10% of a small value.", "search": "Paths were searched with the potential PET-MAD (PET-MAD-S 1.6, learned from r²SCAN without spin), with D3(BJ) added. From 3 choices of reacting atoms it relaxed 97 poses with the bonds half made, tried to climb from 5 of them to saddles, and drove the bonds from 10 other starts, and found 15 paths, repeats included. 3 of the lowest paths were then tried in DFT. The record gives the lowest, preferring those without side reactions. Each saddle has a negative curvature in DFT, and was followed down on both sides. A lower path, or another reaction altogether, may exist. Beside those counts, a second search from 24 new starts, with another learned potential, offered DFT two further paths. The path that is given came from it. The lowest product was also sought by a second search, from new starts.", "clusters": "A value “on a cluster” is the slab's in HSE06-D3(BJ), plus the named method's less HSE06-D3(BJ)'s on H9Br3Si5, which is cut from each structure around the reacting atoms, with H on its 8 cut bonds. A gas is its own cluster. Those runs are PySCF's, all-electron and scalar-relativistic (X2C), with density fitting and no counterpoise correction. The functionals are in x2c-TZVPPall with added diffuse functions, and the VV10 and rVV10 terms are evaluated on densities that were converged without them. CCSD(T) is on restricted Hartree–Fock orbitals in x2c-TZVPPall, with a frozen core, and without the empty natural orbitals that MP2 and HSE06 hardly fill. MP2 adds those orbitals and the step to x2c-QZVPPall with diffuse functions, without extrapolating. Whatever the cluster leaves out, such as most of a molecule's binding by dispersion, stays the hybrid's. As a test of the cut, the change from r²SCAN+rVV10 to HSE06-D3(BJ) in the barrier differs by 0.01 eV between cluster and slab, or 1% of that value. In six steps of deposition, ωB97M-V's values on a cluster lay a mean 0.07 eV (6%) from its values on the whole slab in our DFT code, mostly binding more, and 0.19 eV (25%) for one adsorption.", "zero_point_terms": "They are harmonic, from the vibrations of 9 atoms at and around the reacting bonds, with all the others held. DFT's are from central differences of 0.03 Å, which soften the turning of an X–H, so that a free H₂'s or HF's reads up to about 200i cm⁻¹. "}, "known_errors": ["Against seven measured activation energies of eliminations from silanes, halodisilanes and germanes in the gas, r²SCAN+rVV10 with zero-point terms was off by 0.18 eV on average (8%), and missed our mark on the changes between like reactions (0.28 eV off, or about 100% of their mean size). On those molecules ωB97M-V (7%) and CCSD(T) (5%) met our marks. Taking SiF₂, SiCl₂, GeCl₂ or GeBr₂ out of a whole dimer on a perfect (100) terrace needed about twice the energy that their measured desorption temperatures imply (2.1 eV or 93% more, for an assumed prefactor of 10¹⁴ per second), which missed our mark, so a real face probably loses them by another route. These checks, and any counts of repeated searches, are from calculations in our DFT code, another code. The quickest 26 of 28 steps that were searched afresh in both codes had the same sort of outcome, though in one a search found only a part of the path. Their r²SCAN+rVV10 barriers and other energies differed by a mean 0.018 eV (under 2%), and by at most 0.05 eV but for two reaction energies (0.13 and 0.28 eV), whose searches probably found different products. The other 2 weren't compared.", "In a random 44 steps with a whole barrier, a harder search from another seed moved that by a mean 0.04 eV (3%), and lowered no highest saddle by over 0.05 eV, but in two it found only a barrier 0.3 or 0.5 eV (5 or 48%) higher. Of eight with a partial or stray path, it lowered one by 1.05 eV (75% of those barriers' mean). Of 11 with no barrier, it gave a saddle in one. ", "Energies are electronic ones, extrapolated to no smearing, with no zero-point, thermal or entropy terms and no spin–orbit coupling. They hold for this slab and coverage, and the slab's size wasn't varied for this case.", "A surface that earlier steps prepared may not be in its lowest form. ", "The earlier steps leave the group in a pit, where its neighbours' new atoms can press on it, and its leaving relieves that strain. "], "doubts": ["This is the flat monohydride, whereas a wafer that was last cleaned in HF is rougher and richer in H.", "Some of these results are doubtful; see the notes after them."], "reacting_bonds": {"mechanism_searched": "The reacting Si atom hands Br to the Si atom below it, and leaves.", "site_and_mechanism": "directly", "bonds_to_form": ["Si48–Br81"], "bonds_to_break": ["Si49–Br81", "Si49–Si48"]}, "outcome": "Two saddles were found on the path. The step's largest rise is from the surface before the step to the products apart.", "values": [{"quantity": "barrier", "definition": "The energy of saddle 2 less that of the surface before the step. It's the path's largest rise from a minimum to a later saddle. Each method takes its own largest such value, among the sound states that it calculated, so in CCSD(T) on a cluster, RPBE and ωB97M-V on a cluster it's from the surface before the step to saddle 1.", "eV": {"r²SCAN+rVV10": 1.48, "CCSD(T) on a cluster": 1.54, "HSE06-D3(BJ)": 1.44, "rev-vdW-DF2": 1.23, "RPBE": 1.25, "ωB97M-V on a cluster": 1.37}, "agreement": "The slab's 3 methods with dispersion span 0.25 eV, or 17% of r²SCAN+rVV10's value.", "zero_point_term_to_add_eV": {"r²SCAN+rVV10": -0.03}}, {"quantity": "reverse barrier", "definition": "The energy of saddle 2 less that of the path's end. It's the largest such rise on the way back from the path's end. Each method takes its own largest such value, among the sound states that it calculated, so in CCSD(T) on a cluster, RPBE and ωB97M-V on a cluster it's from the path's end to saddle 1.", "eV": {"r²SCAN+rVV10": 0.17, "CCSD(T) on a cluster": 0.27, "HSE06-D3(BJ)": 0.08, "rev-vdW-DF2": 0.15, "RPBE": 0.57, "ωB97M-V on a cluster": 0.25}, "agreement": "The slab's 3 methods with dispersion span 0.09 eV, or 53% of r²SCAN+rVV10's value.", "zero_point_term_to_add_eV": {"r²SCAN+rVV10": 0.0}}, {"quantity": "largest rise", "definition": "Each method's own largest rise from one state to a later one, between the reactants and the products, among the states that it calculated. In r²SCAN+rVV10 it's from the surface before the step to the products apart.", "eV": {"r²SCAN+rVV10": 1.74, "CCSD(T) on a cluster": 1.81, "HSE06-D3(BJ)": 1.96, "rev-vdW-DF2": 1.52, "RPBE": 1.25, "ωB97M-V on a cluster": 1.68}, "agreement": "The slab's 3 methods with dispersion span 0.44 eV, or 25% of r²SCAN+rVV10's value.", "zero_point_term_to_add_eV": {"r²SCAN+rVV10": -0.05}}, {"quantity": "reaction energy", "definition": "The energy of the products apart less that of the surface before the step. It's negative where the step releases energy. The surface after is the lowest of 2 relaxed forms.", "eV": {"r²SCAN+rVV10": 1.74, "CCSD(T) on a cluster": 1.81, "HSE06-D3(BJ)": 1.96, "rev-vdW-DF2": 1.52, "RPBE": 0.49, "ωB97M-V on a cluster": 1.68}, "agreement": "The slab's 3 methods with dispersion agree on the sign, and span 0.44 eV, or 25% of r²SCAN+rVV10's value. RPBE, without dispersion, has the same sign as r²SCAN+rVV10.", "zero_point_term_to_add_eV": {"r²SCAN+rVV10": -0.05}}, {"quantity": "reaction energy before anything leaves", "definition": "The energy of the path's end less that of the surface before the step.", "eV": {"r²SCAN+rVV10": 1.31, "CCSD(T) on a cluster": 1.26, "HSE06-D3(BJ)": 1.36, "rev-vdW-DF2": 1.09, "RPBE": 0.68, "ωB97M-V on a cluster": 1.13}, "agreement": "The slab's 3 methods with dispersion agree on the sign, and span 0.27 eV, or 21% of r²SCAN+rVV10's value. RPBE, without dispersion, has the same sign as r²SCAN+rVV10.", "zero_point_term_to_add_eV": {"r²SCAN+rVV10": -0.03}}, {"quantity": "desorption energy of what leaves", "definition": "The energy of the products apart less that of the path's end. It includes the surface's relaxation afterwards, and no barrier to it was searched for.", "eV": {"r²SCAN+rVV10": 0.43, "CCSD(T) on a cluster": 0.54, "HSE06-D3(BJ)": 0.6, "rev-vdW-DF2": 0.43, "RPBE": -0.18, "ωB97M-V on a cluster": 0.55}, "agreement": "The slab's 3 methods with dispersion agree on the sign, and span 0.17 eV, or 40% of r²SCAN+rVV10's value. RPBE, without dispersion, has the opposite sign to r²SCAN+rVV10.", "zero_point_term_to_add_eV": {"r²SCAN+rVV10": -0.01}}], "rate_constants": {"about": "log₁₀ of rates in s⁻¹ over one saddle at one site, by harmonic transition-state theory. Each takes its method's energies, and r²SCAN+rVV10's quantum vibrations of the atoms that the zero-point terms cover, with those under 50 cm⁻¹ raised to that. The spread is that of the methods with dispersion. It isn't the whole error, since tunnelling, other paths, anharmonic motion and the other atoms' entropy are left out. None is given where a barrier is too low for the theory, or from a molecule that the method binds by under 3kT. They haven't been checked against measurements, and aren't rates of growth or etching.", "tables": [{"of": "From the surface before the step over saddle 2. The products lie above this saddle, so the whole step can be far slower. In CCSD(T) on a cluster, RPBE and ωB97M-V on a cluster another of the path's rises is larger, so there the step can be slower than this.", "rates": [{"celsius": 25, "log10_per_second": {"r²SCAN+rVV10": -11.8, "CCSD(T) on a cluster": -10.6, "HSE06-D3(BJ)": -11.1, "rev-vdW-DF2": -7.5, "RPBE": -5.9, "ωB97M-V on a cluster": -7.8}, "spread_in_decades": 4.3}, {"celsius": 250, "log10_per_second": {"r²SCAN+rVV10": -1.1, "CCSD(T) on a cluster": -0.4, "HSE06-D3(BJ)": -0.7, "rev-vdW-DF2": 1.3, "RPBE": 2.3, "ωB97M-V on a cluster": 1.2}, "spread_in_decades": 2.4}, {"celsius": 600, "log10_per_second": {"r²SCAN+rVV10": 4.6, "CCSD(T) on a cluster": 5.0, "HSE06-D3(BJ)": 4.9, "rev-vdW-DF2": 6.1, "RPBE": 6.6, "ωB97M-V on a cluster": 6.0}, "spread_in_decades": 1.5}]}, {"of": "Backwards from the path's end over saddle 2. In CCSD(T) on a cluster and ωB97M-V on a cluster another of the path's rises is larger, so there the step can be slower than this.", "rates": [{"celsius": 25, "log10_per_second": {"r²SCAN+rVV10": 9.2, "CCSD(T) on a cluster": 9.6, "HSE06-D3(BJ)": 10.8, "rev-vdW-DF2": 9.7, "RPBE": null, "ωB97M-V on a cluster": 10.1}, "spread_in_decades": 1.6}, {"celsius": 250, "log10_per_second": {"r²SCAN+rVV10": 10.5, "CCSD(T) on a cluster": 10.7, "HSE06-D3(BJ)": 11.4, "rev-vdW-DF2": 10.7, "RPBE": null, "ωB97M-V on a cluster": 10.9}, "spread_in_decades": 0.9}, {"celsius": 600, "log10_per_second": {"r²SCAN+rVV10": 11.1, "CCSD(T) on a cluster": 11.3, "HSE06-D3(BJ)": 11.7, "rev-vdW-DF2": 11.3, "RPBE": null, "ωB97M-V on a cluster": 11.4}, "spread_in_decades": 0.6}]}]}, "notes": ["A separate search over sites and conformers found no product of this equation alone that lies more than 0.05 eV below this path's.", "The first search's path had its top at +1.48 eV from the surface before the step in r²SCAN+rVV10, and a saddle at which none of the step's bonds was clearly changing. So the search was repeated from another seed. That gave a path whose saddles and end reach +1.48 eV, and whose reaction energy, with any further reactions, is +1.74 eV. It was less sound or not clearly better, so this record gives the first. The first's reaction energy is +1.74 eV."], "states": {"about": "All of these are r²SCAN+rVV10's, unless a key names another method. An atom's number is its place in the cell, and a bonded neighbour is any atom within about 1.3 times the sum of the covalent radii, which at a saddle can be a mere contact. Energies count from the surface before the step, with any arriving gas far away. An imaginary wavenumber is from DFT's curvature along a direction that the optimiser's model gave, so its size is roughly a lower limit. Stiff vibrations are the harmonic ones above 1300 cm⁻¹, of the atoms around the reacting bonds alone. A slab's gap and edges are those of the whole thin slab at its k-points, surface states and underside included, so they aren't the material's own. Those points omit Γ, so they can overstate even the slab's gap, and serve only to compare states. Where a molecule has no bound empty level, its LUMO is a state of its box. The dipole is the whole cell's, and is positive where its positive end is on top. Bader's charges are left out where their basins were doubtful, and on a slab with covalent bonds between like atoms, where their signs can mislead. Hirshfeld's are on another scale, and are usually several times smaller. ", "in_order": [{"state": "the surface before the step", "is": "a minimum", "energy_eV": 0.0, "lengths_Å": {"Si48–Br81": 3.88, "Si49–Br81": 2.24, "Si49–Si48": 2.42}, "stiff_vibrations_per_cm": [2207], "bonded_neighbours_Å": {"Si48": "Si56 2.37, Si33 2.41, Si36 2.41, Si49 2.42", "Si49": "Br80 2.23, Br83 2.23, Br81 2.24, Si48 2.42", "Br81": "Si49 2.24"}, "hirshfeld_charges_e": {"Si48": 0.02, "Si49": 0.22, "Br81": -0.04}, "gap_eV": {"r²SCAN+rVV10": 1.8, "HSE06-D3(BJ)": 2.24}, "band_edges_from_the_vacuum_eV": {"r²SCAN+rVV10": {"highest_filled": -5.54, "lowest_empty": -3.73}, "HSE06-D3(BJ)": {"highest_filled": -5.8, "lowest_empty": -3.56}}, "dipole_e_Å": -0.14}, {"state": "the path's start", "is": "a minimum", "energy_eV": 0.0, "lengths_Å": {"Si48–Br81": 3.62, "Si49–Br81": 2.23, "Si49–Si48": 2.41}}, {"state": "saddle 1", "is": "a saddle", "energy_eV": 1.46, "lengths_Å": {"Si48–Br81": 2.54, "Si49–Br81": 2.55, "Si49–Si48": 3.02}, "angles_deg": {"Si49–Br81–Si48": 73, "Si49–Si48–Br81": 54}, "stiff_vibrations_per_cm": [2202], "bonded_neighbours_Å": {"Si48": "Si56 2.34, Si33 2.39, Si36 2.40, Br81 2.54", "Si49": "Br83 2.27, Br80 2.29, Br81 2.55", "Br81": "Si48 2.54, Si49 2.55"}, "hirshfeld_charges_e": {"Si48": 0.09, "Si49": 0.17, "Br81": 0.02}, "gap_eV": {"r²SCAN+rVV10": 1.49, "HSE06-D3(BJ)": 1.94}, "dipole_e_Å": -0.31}, {"state": "intermediate 1", "is": "a minimum", "energy_eV": 1.42, "lengths_Å": {"Si48–Br81": 2.4, "Si49–Br81": 2.72, "Si49–Si48": 3.41}}, {"state": "saddle 2", "is": "a saddle", "energy_eV": 1.48, "lengths_Å": {"Si48–Br81": 2.32, "Si49–Br81": 3.23, "Si49–Si48": 3.8}, "angles_deg": {"Si49–Br81–Si48": 85, "Si49–Si48–Br81": 58}, "stiff_vibrations_per_cm": [2174], "bonded_neighbours_Å": {"Si48": "Br81 2.32, Si56 2.34, Si33 2.36, Si36 2.42", "Si49": "Br83 2.27, Br80 2.29", "Br81": "Si48 2.32"}, "hirshfeld_charges_e": {"Si48": 0.09, "Si49": 0.2, "Br81": -0.01}, "gap_eV": {"r²SCAN+rVV10": 1.81, "HSE06-D3(BJ)": 2.25}, "dipole_e_Å": -0.35}, {"state": "the path's end", "is": "a minimum", "energy_eV": 1.31, "lengths_Å": {"Si48–Br81": 2.29, "Si49–Br81": 3.68, "Si49–Si48": 4.83}, "stiff_vibrations_per_cm": [2184], "bonded_neighbours_Å": {"Si48": "Br81 2.29, Si56 2.34, Si33 2.36, Si36 2.41", "Si49": "Br83 2.28, Br80 2.28", "Br81": "Si48 2.29"}, "hirshfeld_charges_e": {"Si48": 0.09, "Si49": 0.2, "Br81": -0.02}, "gap_eV": {"r²SCAN+rVV10": 1.84, "HSE06-D3(BJ)": 2.28}, "dipole_e_Å": -0.4}, {"state": "the surface after the step", "is": "a minimum", "lengths_Å": {"Si48–Br81": 2.29}, "stiff_vibrations_per_cm": [2178], "bonded_neighbours_Å": {"Si48": "Br81 2.29, Si56 2.34, Si33 2.36, Si36 2.40", "Br81": "Si48 2.29"}, "hirshfeld_charges_e": {"Si48": 0.09, "Br81": -0.04}, "gap_eV": {"r²SCAN+rVV10": 1.86, "HSE06-D3(BJ)": 2.29}, "band_edges_from_the_vacuum_eV": {"r²SCAN+rVV10": {"highest_filled": -5.41, "lowest_empty": -3.56}, "HSE06-D3(BJ)": {"highest_filled": -5.67, "lowest_empty": -3.38}}, "dipole_e_Å": -0.05}, {"state": "the leaving gas", "is": "a molecule of SiBr₂", "bonded_neighbours_Å": {"Si49": "Br83 2.25, Br80 2.25"}, "hirshfeld_charges_e": {"Si49": 0.23}, "homo_lumo_gap_eV": {"r²SCAN+rVV10": 2.97, "HSE06-D3(BJ)": 3.72}}]}, "structures": {"about": "Positions in Å of the reacting groups and the atoms that hold them, with the vacuum along +z. The minima and saddles are r²SCAN+rVV10's. The slab is periodic in its plane, so two bonded atoms may be printed a cell apart.", "the path's start": "Si33 -0.04 5.43 12.54; Si36 2.75 2.82 12.42; Si48 1.29 3.99 13.93; Si49 1.61 4.91 16.13; Si56 0.41 2.03 14.94; Br80 2.51 6.90 16.64; Br81 -0.48 5.14 16.88; Br83 2.55 3.46 17.54", "saddle 1": "Si33 -0.05 5.43 12.47; Si36 2.78 2.82 12.41; Si48 1.22 3.94 13.85; Si49 3.02 3.95 16.27; Si56 0.41 2.05 14.96; Br80 4.36 5.52 17.26; Br81 1.04 5.49 15.85; Br83 2.36 2.81 18.12", "saddle 2": "Si33 -0.10 5.42 12.41; Si36 2.77 2.87 12.43; Si48 1.14 3.99 13.82; Si49 3.46 3.47 16.78; Si56 0.43 2.08 14.96; Br80 4.43 5.37 17.60; Br81 1.21 5.47 15.60; Br83 3.45 2.14 18.62", "the path's end": "Si33 -0.08 5.42 12.44; Si36 2.76 2.85 12.40; Si48 1.17 3.97 13.82; Si49 3.81 3.40 17.82; Si56 0.41 2.07 14.96; Br80 4.67 5.49 18.14; Br81 1.46 5.27 15.68; Br83 5.37 2.09 18.83"}, "notes_on_the_results": {"doubts": ["At saddle 2 none of the step's own bonds is clearly forming or breaking: each is either well beyond a bond's length or little changed by the unstable mode, in which Br83 moves most. So it's either a very loose saddle or that of another motion on the way, such as a group's turning. Values that rest on it are this path's, and a better path may lie lower."]}, "run_times": ["search for the lowest product with the learned potential PET-MAD and D3(BJ), 3 runs (82 to 84 atoms): 221 to 323 s each on 16 vCPUs (AMD EPYC).", "relaxations with the learned potential PET-MAD and D3(BJ) (84 atoms): 214 s on 8 vCPUs (AMD EPYC).", "search for the step's paths with the learned potential PET-MAD and D3(BJ), 2 runs (84 atoms): 739 to 1,962 s each on 16 vCPUs (AMD EPYC, Intel Xeon).", "starts for a second search with the learned potential PET-MAD and D3(BJ), 2 runs (84 atoms): 159 to 374 s each on 8 vCPUs (Intel Xeon).", "searches for saddles and their ends with a learned potential, and not DFT, 2 runs (84 atoms): 26 to 28 s each on one shared H100.", "single points on a second search's paths with the learned potential PET-MAD and D3(BJ), 2 runs (84 atoms): 42 to 56 s each on 4 vCPUs (AMD EPYC, Intel Xeon).", "first guesses at the step's saddles with the learned potential PET-MAD and D3(BJ) (84 atoms): 238 s on 16 vCPUs (AMD EPYC).", "relaxations with a learned potential, and not DFT (81 atoms): 6 s on one shared H100.", "checks of the proposed structures with the learned potential PET-MAD and D3(BJ) (84 atoms): 30 s on 8 vCPUs (Intel Xeon).", "single points of a molecule or a capped cluster in HSE06-D3(BJ), ωB97M-V, r²SCAN+rVV10, in a triple-zeta basis, in PySCF, 4 runs (17 atoms): 115 to 156 s each on 16 vCPUs (AMD EPYC).", "CCSD(T) of a molecule or a capped cluster in a triple-zeta basis, with MP2 in a quadruple-zeta one, in PySCF, 4 runs (17 atoms): 1,733 to 2,649 s each on 16 vCPUs (AMD EPYC).", "single points of a molecule or a capped cluster in HSE06-D3(BJ), ωB97M-V, r²SCAN+rVV10, in a triple-zeta basis, in PySCF, 2 runs (3 to 14 atoms): 20 to 81 s each on 8 vCPUs (Intel Xeon).", "CCSD(T) of a molecule or a capped cluster in a triple-zeta basis, with MP2 in a quadruple-zeta one, in PySCF, 2 runs (3 to 14 atoms): 33 to 166 s each on 8 vCPUs (Intel Xeon)."]}